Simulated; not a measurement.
{"material": "amorphous SiO₂/largely crystalline HfO₂ with an oxide layer of 50% Be and 50% Ti", "family": "dipole layers between amorphous silica and largely crystalline hafnia", "design": {"dopant": "Ti", "codopant": "Be", "share": 50}, "added_cations_1e14_per_cm2": {"Be": 3.63, "Ti": 3.63}, "method": "Learned potentials made this structure. NEP89 quenched the two films, and PET-MAD relaxed them, and then, with every mass set to 25 u, melted the middle of the stack at 5000 K, held it at 3200 K for 4.5 ps, cooled it to 1400 K in 9 ps and then to 100 K, and relaxed it. r²SCAN at 500 eV (PAW, Γ point, dipole correction) then relaxed it for up to 12 steps, towards 0.12 eV/Å. Atoms tagged 0 stayed where the potentials put them, and those tagged 2 moved as one body. The undoped stacks' and crystalline oxides' values were calculated beforehand in the DFT code, with the same PAW files. A threshold shift is the vacuum step of a blank, which is the same stack with a layer of HfO₂, less this stack's.", "check_against_measurements": "This method missed its check: for six elements, differences between mean shifts were 0.32 V off, where 0.25 was allowed and predicting no change gives 0.44. That supports a large change's direction, and not its size. The other quantities are unchecked. No measured shift was compared for Be. Measured with Ti alone, in other stacks: about +0.25 V for 1 nm of its oxide (Maeng et al., Applied Physics Letters 96, 082905, 2010).", "limits": "There is no silicon channel, gate metal or fixed charge, and the layer was put at the interface by hand. The potentials have no explicit long-range electrostatics. PET-MAD's energies favour large dipoles more than r²SCAN's do, so it probably exaggerates differences between layers. The slab's free faces can set its gap. The melt's height is fixed by an assumed volume for each oxide, which the added thickness mostly repeats.", "note": "This is one small glass. Its step scatters from glass to glass by 0.6 to 1.2 V, depending on the layer, so only the mean of many is a prediction. A state's shares are as the DFT code divides it among the atoms, and another division would give other shares.", "zero_of_the_shifts": "The blank only adds HfO₂ to HfO₂, which should shift nothing, yet its vacuum step lies 0.26 ± 0.05 V from that of the stack with no layer, for an unknown cause. So the zero of these shifts is unsure by about that much, and those from the blank were mostly more negative than the measured ones.", "threshold_shift_of_all_cells_V": {"mean": 0.081, "standard_error": 0.068, "cells": 128, "mean_from_the_stack_with_no_layer": 0.345}, "r2SCAN": {"vacuum_step_hafnia_less_silica_eV": -2.759, "slab_gap_eV": 1.8, "highest_filled_state_shares": {"Si": 0.04, "O": 0.93, "Hf": 0.0, "Ti": 0.0, "Be": 0.02}, "lowest_empty_state_shares": {"Si": 0.01, "O": 0.18, "Hf": 0.03, "Ti": 0.78, "Be": 0.0}, "threshold_shift_V": 0.738, "largest_force_left_eV_per_angstrom": 0.081, "dopants": {"Be": {"effective_coordination_number": 3.15, "oxygen_bond_angstrom": 1.577, "share_of_its_oxygens_on_Si": 0.58, "share_of_its_oxygens_on_Hf": 0.42}, "Ti": {"effective_coordination_number": 4.19, "oxygen_bond_angstrom": 1.882, "share_of_its_oxygens_on_Si": 0.35, "share_of_its_oxygens_on_Hf": 0.65}}, "Si_O_Si_bridges": 39, "oxygens_on_one_Si": 18, "O_O_bonds": 0}, "structure_from_the_learned_potentials": {"cell_angstrom": [10.5, 10.5, 28.0], "elements": "Si O O Si O O Si O O O O O O O O O O O Si Si O Si O O O O Si Si O O Si O O Si Si O Si O Si Si O O O O Si Si O O O O O O O Si Si O O O Si Si Si O O Si O O O Si O O O Si O Hf Hf O Hf O O O Hf O O Hf O O O O O O Hf Hf Hf O O O O Hf O Hf Hf O O Hf Hf O O Hf O Hf Hf O Hf O Hf O Hf O O O O O Hf O O Hf O O O Hf O O O O O O O O O O O Hf O Hf Ti O Be Be Be Ti O Ti Ti O O O Be O O O O O O O", "tags": "11011001011100100110111101100100010001010000011110010010001101101000101011122212211221222112121122221112122112222112111122112212112121122122111211111111111111111111", "positions_angstrom": [[4.474, 9.178, 15.667], [3.455, 6.646, 9.792], [6.627, 9.704, 5.379], [9.631, 1.202, 10.915], [5.832, 0.098, 11.934], [6.718, 4.893, 7.573], [4.509, 2.993, 8.286], [5.916, 2.856, 9.061], [7.6, 8.615, 7.671], [0.426, 0.794, 11.908], [7.295, 4.6, 12.906], [4.257, 10.017, 9.87], [5.556, 5.339, 5.236], [1.045, 4.351, 5.896], [3.28, 0.729, 12.014], [8.348, 3.036, 8.236], [1.243, 9.675, 5.51], [7.286, 4.621, 10.253], [1.685, 5.124, 12.045], [0.204, 8.68, 6.286], [4.058, 8.364, 11.746], [3.934, 0.332, 17.957], [0.474, 4.702, 13.085], [7.066, 10.133, 9.652], [4.457, 6.346, 7.355], [8.176, 1.102, 11.577], [4.684, 7.267, 10.661], [7.862, 9.688, 6.456], [9.864, 2.401, 6.199], [1.304, 4.667, 10.523], [4.021, 10.445, 8.396], [7.293, 3.114, 5.788], [2.915, 6.08, 5.262], [0.922, 3.225, 9.859], [3.371, 5.82, 8.418], [4.822, 3.277, 6.706], [7.117, 3.914, 8.816], [9.805, 0.238, 9.595], [1.555, 5.878, 6.152], [6.343, 4.724, 11.594], [3.652, 4.265, 8.835], [3.831, 10.454, 5.275], [1.917, 5.953, 7.733], [3.85, 1.557, 8.485], [6.113, 4.17, 6.234], [1.888, 0.727, 11.112], [5.674, 7.839, 9.531], [10.404, 8.344, 10.608], [3.121, 10.058, 15.407], [1.891, 1.73, 6.128], [5.171, 9.845, 7.414], [2.049, 2.2, 10.43], [8.015, 0.734, 6.944], [0.844, 2.901, 6.633], [9.041, 7.834, 11.383], [9.223, 9.119, 5.778], [2.683, 10.059, 7.56], [0.941, 3.118, 8.246], [0.288, 9.436, 9.461], [7.074, 8.612, 9.222], [2.395, 0.167, 6.073], [5.456, 6.087, 11.512], [8.385, 8.88, 12.469], [8.362, 2.306, 6.765], [1.714, 10.016, 10.047], [4.749, 7.971, 5.356], [0.517, 7.113, 5.895], [4.431, 6.442, 5.741], [8.058, 7.662, 10.114], [0.293, 8.938, 7.893], [9.993, 2.738, 10.464], [5.069, 9.499, 5.815], [5.609, 9.208, 14.528], [7.03, 9.985, 13.362], [9.014, 5.271, 13.782], [3.752, 9.088, 20.945], [4.869, 7.339, 21.234], [6.234, 0.336, 22.706], [9.266, 6.479, 12.228], [3.75, 5.593, 20.945], [4.867, 0.338, 21.231], [7.48, 7.161, 18.187], [7.592, 0.335, 18.915], [7.533, 9.082, 22.334], [3.752, 2.09, 20.943], [10.363, 7.283, 19.184], [9.002, 5.585, 20.946], [6.278, 2.082, 20.748], [8.677, 0.332, 22.756], [8.816, 6.758, 15.101], [6.195, 5.601, 18.664], [2.284, 9.086, 22.338], [9.054, 7.42, 16.902], [3.428, 3.84, 22.758], [5.232, 3.47, 11.665], [5.519, 2.466, 16.913], [8.677, 3.831, 22.755], [4.867, 3.841, 21.231], [8.682, 7.334, 22.762], [7.529, 2.081, 22.332], [6.698, 2.188, 18.623], [0.045, 0.108, 15.333], [2.735, 3.986, 12.778], [2.282, 2.088, 22.334], [9.238, 3.708, 16.935], [0.986, 3.839, 22.707], [9.004, 9.082, 20.945], [6.675, 2.54, 15.209], [5.074, 7.44, 19.034], [10.121, 7.334, 21.237], [10.117, 3.833, 21.232], [1.033, 9.077, 20.754], [7.532, 5.583, 22.334], [0.029, 8.805, 17.099], [0.996, 5.579, 18.677], [3.433, 7.341, 22.764], [1.232, 8.797, 18.674], [8.114, 1.906, 16.956], [2.246, 3.91, 18.591], [10.058, 5.6, 17.263], [6.28, 9.08, 20.75], [6.24, 7.334, 22.708], [6.58, 9.198, 18.45], [2.91, 9.692, 18.336], [6.236, 3.837, 22.706], [2.281, 5.589, 22.337], [0.204, 0.322, 18.882], [1.028, 2.082, 20.75], [0.195, 2.169, 17.16], [3.811, 3.65, 17.303], [6.28, 5.584, 20.749], [5.12, 10.114, 16.973], [1.03, 5.582, 20.752], [10.331, 3.695, 19.087], [7.605, 4.076, 18.343], [3.428, 0.34, 22.756], [9.001, 2.081, 20.942], [4.228, 7.791, 16.369], [0.99, 7.333, 22.713], [0.986, 0.338, 22.707], [3.033, 1.679, 17.784], [9.54, 0.258, 17.007], [8.01, 9.285, 16.916], [10.118, 0.333, 21.232], [1.631, 10.46, 14.359], [4.953, 2.51, 14.124], [2.61, 8.032, 12.413], [4.413, 9.995, 11.37], [3.959, 7.041, 17.693], [4.008, 2.578, 12.624], [1.898, 1.852, 14.128], [1.118, 2.273, 18.692], [1.462, 3.551, 14.434], [2.347, 7.006, 18.252], [2.179, 6.588, 12.268], [5.066, 0.53, 19.127], [6.95, 0.457, 10.85], [4.625, 5.497, 17.413], [10.236, 3.843, 15.148], [7.799, 4.14, 15.49], [7.564, 1.001, 14.475], [5.15, 3.711, 19.143], [2.605, 4.038, 15.774], [1.83, 9.142, 13.211]]}, "structure_after_r2SCAN": {"cell_angstrom": [10.5, 10.5, 28.0], "elements": "Si O O Si O O Si O O O O O O O O O O O Si Si O Si O O O O Si Si O O Si O O Si Si O Si O Si Si O O O O Si Si O O O O O O O Si Si O O O Si Si Si O O Si O O O Si O O O Si O Hf Hf O Hf O O O Hf O O Hf O O O O O O Hf Hf Hf O O O O Hf O Hf Hf O O Hf Hf O O Hf O Hf Hf O Hf O Hf O Hf O O O O O Hf O O Hf O O O Hf O O O O O O O O O O O Hf O Hf Ti O Be Be Be Ti O Ti Ti O O O Be O O O O O O O", "tags": "11011001011100100110111101100100010001010000011110010010001101101000101011122212211221222112121122221112122112222112111122112212112121122122111211111111111111111111", "positions_angstrom": [[4.763, 9.121, 15.272], [3.496, 6.639, 9.793], [6.627, 9.704, 5.379], [9.648, 1.164, 10.892], [5.844, 0.178, 11.86], [6.718, 4.893, 7.573], [4.509, 2.993, 8.286], [5.92, 2.852, 9.056], [7.6, 8.615, 7.671], [0.442, 0.781, 11.889], [7.173, 4.354, 12.95], [4.226, 10.013, 9.872], [5.556, 5.339, 5.236], [1.045, 4.351, 5.896], [3.229, 0.649, 12.053], [8.348, 3.036, 8.236], [1.243, 9.675, 5.51], [7.276, 4.57, 10.287], [1.696, 5.22, 11.924], [0.204, 8.68, 6.286], [4.156, 8.357, 11.739], [4.27, 0.272, 17.509], [0.527, 4.877, 13.022], [7.012, 10.194, 9.578], [4.457, 6.346, 7.355], [8.164, 1.103, 11.521], [4.736, 7.236, 10.661], [7.862, 9.688, 6.456], [9.864, 2.401, 6.199], [1.26, 4.685, 10.456], [4.021, 10.445, 8.396], [7.293, 3.114, 5.788], [2.915, 6.08, 5.262], [0.928, 3.217, 9.844], [3.371, 5.82, 8.418], [4.822, 3.277, 6.706], [7.117, 3.914, 8.816], [9.776, 0.145, 9.628], [1.555, 5.878, 6.152], [6.264, 4.616, 11.572], [3.652, 4.265, 8.835], [3.831, 10.454, 5.275], [1.917, 5.953, 7.733], [3.85, 1.557, 8.485], [6.113, 4.17, 6.234], [1.894, 0.707, 11.071], [5.708, 7.832, 9.542], [10.493, 8.216, 10.552], [3.469, 10.088, 15.002], [1.891, 1.73, 6.128], [5.171, 9.845, 7.414], [2.072, 2.214, 10.465], [8.015, 0.734, 6.944], [0.844, 2.901, 6.633], [9.091, 7.809, 11.312], [9.223, 9.119, 5.778], [2.683, 10.059, 7.56], [0.941, 3.118, 8.246], [0.3, 9.377, 9.453], [7.065, 8.662, 9.196], [2.395, 0.167, 6.073], [5.47, 6.032, 11.531], [8.605, 8.933, 12.396], [8.362, 2.306, 6.765], [1.705, 10.014, 10.012], [4.749, 7.971, 5.356], [0.517, 7.113, 5.895], [4.431, 6.442, 5.741], [8.088, 7.76, 10.068], [0.293, 8.938, 7.893], [10.007, 2.693, 10.444], [5.069, 9.499, 5.815], [5.937, 9.14, 14.188], [7.264, 10.158, 13.137], [9.072, 5.236, 13.668], [4.074, 8.991, 20.501], [5.191, 7.243, 20.79], [6.556, 0.24, 22.262], [9.104, 6.382, 12.066], [4.072, 5.496, 20.502], [5.189, 0.242, 20.787], [7.823, 7.071, 17.845], [7.863, 0.197, 18.59], [7.854, 8.985, 21.891], [4.074, 1.994, 20.5], [10.693, 7.181, 18.717], [9.324, 5.489, 20.502], [6.6, 1.986, 20.304], [8.998, 0.236, 22.313], [9.106, 6.772, 14.851], [6.518, 5.49, 18.21], [2.606, 8.99, 21.895], [9.458, 7.361, 16.647], [3.75, 3.744, 22.314], [5.155, 3.383, 11.613], [5.911, 2.505, 16.481], [8.998, 3.734, 22.312], [5.188, 3.745, 20.788], [9.003, 7.238, 22.319], [7.851, 1.985, 21.888], [7.015, 2.073, 18.2], [0.355, 0.18, 14.981], [2.755, 4.133, 12.656], [2.603, 1.992, 21.89], [9.506, 3.622, 16.715], [1.307, 3.742, 22.264], [9.325, 8.985, 20.501], [6.745, 2.927, 14.625], [5.384, 7.325, 18.587], [10.442, 7.237, 20.793], [10.438, 3.737, 20.788], [1.354, 8.981, 20.311], [7.854, 5.486, 21.891], [0.441, 8.758, 16.675], [1.396, 5.452, 18.214], [3.755, 7.244, 22.321], [1.607, 8.692, 18.248], [8.573, 1.808, 16.812], [2.655, 3.795, 18.272], [10.457, 5.497, 16.832], [6.602, 8.984, 20.307], [6.562, 7.238, 22.264], [6.917, 9.086, 18.048], [3.238, 9.664, 17.942], [6.557, 3.74, 22.262], [2.603, 5.493, 21.894], [0.532, 0.244, 18.493], [1.35, 1.986, 20.306], [0.631, 2.142, 16.762], [4.13, 3.589, 16.83], [6.601, 5.488, 20.306], [5.452, 10.013, 16.577], [1.351, 5.486, 20.308], [10.689, 3.63, 18.669], [7.938, 3.968, 18.127], [3.749, 0.244, 22.312], [9.323, 1.985, 20.498], [4.439, 7.736, 15.938], [1.312, 7.237, 22.269], [1.308, 0.242, 22.263], [3.39, 1.618, 17.286], [9.899, 0.204, 16.684], [8.401, 9.213, 16.588], [10.439, 0.236, 20.789], [1.917, 10.526, 14.034], [4.762, 2.824, 14.154], [2.687, 8.057, 12.284], [4.469, 9.978, 11.351], [4.283, 6.949, 17.25], [3.844, 2.602, 12.629], [2.174, 2.012, 13.884], [1.526, 2.196, 18.272], [1.519, 3.644, 14.292], [2.71, 6.925, 17.862], [2.202, 6.668, 12.108], [5.361, 0.501, 18.696], [6.878, 0.566, 10.729], [4.966, 5.418, 16.913], [10.219, 3.616, 14.79], [7.956, 4.306, 15.442], [7.581, 1.26, 14.252], [5.421, 3.652, 18.696], [2.568, 4.212, 15.649], [1.857, 9.109, 13.036]]}, "run_times": ["melt and quench of 2 cells with the learned potential PET-MAD, 64 runs (164 atoms): 2,217 to 6,527 s each on 4 vCPUs (AMD EPYC, Intel Xeon).", "r²SCAN relaxation, 128 runs (164 atoms): 104 to 839 s each on 16 vCPUs (AMD EPYC, Intel Xeon).", "HSE06 single point, 4 runs (164 atoms): 380 to 562 s each on 16 vCPUs (AMD EPYC)."]}